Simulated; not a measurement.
{"formula": "Sc2GaAl", "space_group": "Pmma", "property": "relaxed structure and formation energy", "method": {"name": "r²SCAN", "program": "dft", "known_error": "On alloys and other crystals with few anions or none in our tests, it missed measured formation enthalpies by 0.05 eV per atom and volumes by 1.5% on average. Its competing phases and elements may have used any of our builds. Put on one zero, their energies agreed within 0.13 meV per atom in nine of ten, but about one magnetic run in fifty ended in another state."}, "notes": ["A learned potential took the relaxation's first steps, and DFT finished it. No distortion of lower symmetry was looked for, except any that an order of spins or orbitals brings, so the crystal may be unstable against one.", "The hull is built from a list of measured and predicted phases of these elements, in the same method. Most of those were relaxed by a learned potential and then loosely by DFT, which in a few left the potential's cell as it was.", "In our tests the cohesive energies of 22 transition metals missed by 0.4 eV per atom on average, and a compound carries its elements' errors in proportion.", "The states at the Fermi level are averaged over about 0.1 eV.", "A label such as Sc1 counts that element's sites, in the structure's order.", "The formation energy is relative to hcp Sc (ferromagnetic in r²SCAN, unlike the real metal; the moments lower that metal by about 40 meV per Sc atom), α-Ga and fcc Al."], "structure": {"cell": {"a": 4.739, "b": 3.368, "c": 9.478}, "sites": [["Sc", "2e", 0.25, 0, 0.122], ["Sc", "2e", 0.25, 0, 0.6297], ["Ga", "2f", 0.25, 0.5, 0.8732], ["Al", "2f", 0.25, 0.5, 0.3793]], "relaxed_in": "r²SCAN", "before_relaxation": {"source": "a calculated one from the Alexandria database", "space_group": "Pmma", "cell": {"a": 4.775, "b": 3.349, "c": 9.555}, "sites": [["Sc", "2e", 0.25, 0, 0.124], ["Sc", "2e", 0.25, 0, 0.6303], ["Ga", "2f", 0.25, 0.5, 0.8751], ["Al", "2f", 0.25, 0.5, 0.3804]]}}, "values": {"formation_energy_eV_per_atom": -0.547, "energy_above_hull_meV_per_atom": 54, "cohesive_energy_eV_per_atom": 4.17, "band_gap_eV": 0.0, "states_at_fermi_level_per_eV_per_atom": 0.39, "unenhanced_sommerfeld_coefficient_mJ_per_K2_per_mol_of_atoms": 0.93, "density_g_per_cm3": 4.1, "volume_Å3_per_atom": 18.91, "magnetic_order": "none", "dimensions_of_bonding": 3, "is_polar": false, "nearest_neighbours_Å": {"Sc–Ga": 2.86, "Sc–Al": 2.91}, "neighbours": {"Sc1": "6 Ga (2 at 2.90 and 4 at 2.91 Å), 2 Al at 2.96 Å and 6 Sc (2 at 3.31, 2 at 3.34 and 2 at 3.37 Å)", "Sc2": "2 Ga at 2.86 Å, 6 Al at 2.91 Å and 6 Sc (2 at 3.34, 2 at 3.37 and 2 at 3.41 Å)", "Ga": "8 Sc (2 at 2.86, 2 at 2.90 and 4 at 2.91 Å) [cube]", "Al": "8 Sc (6 at 2.91 and 2 at 2.96 Å) and 4 Al (2 at 3.29 and 2 at 3.37 Å)"}, "shortest_distances_of_other_pairs_Å": {"Ga–Al": 3.37, "Ga–Ga": 3.37}, "lowest_mixture_of_other_formulas": [{"formula": "Sc3Ga2", "space_group": "I4/mcm", "share_of_atoms": 0.625, "formation_energy_eV_per_atom": -0.643, "structure_is_from": "the Materials Project"}, {"formula": "ScAl2", "space_group": "Fd-3m", "share_of_atoms": 0.375, "formation_energy_eV_per_atom": -0.53, "structure_is_from": "the Materials Project"}], "energy_above_that_mixture_meV_per_atom": 54}, "notes_on_the_results": {"notes": ["Another structure of this formula, one from Alexandria in space group P4/mmm, lies 1 meV per atom above the crystal, which counts as a tie, and has nearly the same volume.", "No lower state came from starting with parallel spins."]}, "run_times": {"relaxation_and_ground_state": ["The learned potential PET-MAD, first guess at the structure, which DFT may not use (8 atoms): 13 s on 4 vCPUs (AMD EPYC).", "r²SCAN single point, 5 runs (8 atoms): from 8 s (216 k-points, light settings) to 15 s (576 k-points) on 4 vCPUs (AMD EPYC), summing to 53 s.", "r²SCAN relaxation, 2 runs (8 atoms, 4 steps): 8 s (252 k-points) and 10 s (576 k-points) on 16 vCPUs (AMD EPYC).", "r²SCAN single point with band energies (8 atoms, 288 k-points, bands at 261 k-points): 7 s on 16 vCPUs (AMD EPYC).", "Together these used 11 vCPU-minutes."]}}